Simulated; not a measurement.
{"subject": "Segregation of W to the coincidence interface of Ir(111) with N-terminated WC-type TaN(0001)", "series": ["Guests at the coincidence interface of Ir(111) with N-terminated WC-type TaN(0001), in which the guest changes", "W at the interfaces of Ir (fcc), in which the other material or the faces that meet changes"], "method": "Plane-wave PAW r²SCAN, at a cutoff of 570 eV, with no spin–orbit coupling, zero-point energy or entropy. The periodic cell has 184 sites and one guest for every 1.02 nm² of the interface, 10.9 Å from its images. Its size is fixed, and its second interface, whose atoms are held, is 12.8 Å away across the Ir. The learned potential PET-MAD proposed forms at the interface from 44 starts. r²SCAN relaxed 9 of those forms, mostly the likeliest to be lowest. The perfect crystal, in a cell of 108 sites, was searched likewise. The starts had the guest both on sites and in holes, and an atom that it replaces goes to the perfect crystal. A guest beside a vacancy wasn't tried, and a large one may lie lower there. Nor was it tried on the sites of the TaN or inside that, where it may lie lower. Relaxations ran to 0.015 eV/Å, looser than the program's default, on 4 k-points with a Gaussian smearing of 0.25 eV. Each energy is a single point on 25 k-points, at a smearing of 0.15 eV, with a search for lower electronic states, extrapolated to no smearing. In those the program solves a few k-points and interpolates to the rest, which isn't its default, and the search's trials take a coarser mesh. The other cells' meshes are about as dense. The other methods are such single points on r²SCAN's lowest structures, scaled to their own volume of Ir: PBEsol (480 eV, lengths × 0.9959) and RPBE (480 eV, lengths × 1.011). Neighbours are an element's atoms up to 1.25 times as far as its nearest. A segregation energy is a form's energy less that of the guest's lowest form in the perfect crystal, so a negative one means that the interface binds it. Whether the guest would dissolve or precipitate isn't tested.", "known_errors": "In our tests on 6 cases at interfaces, twice the area moved the lowest segregation energy by 0.04 eV on average (8% of the mean size, and at most 0.11 eV), and the change in the work of separation by 0.07 eV on average (8% of the mean size, and at most 0.18 eV). Harder searches on other potentials found a form over 0.05 eV lower, in the bulk or at the interface, in none of 20 random cases, and on the faces in 4 of 20. None of those tests had a compound wire or SiO2. ", "lab_check": "Too few measurements could be compared to pass or fail our segregation energies at interfaces. Against the only one, a loosely measured enthalpy at Al's interface with Al₂O₃, r²SCAN bound the guest too weakly, by 57% of the measured size.", "clean_interface": {"method": "r²SCAN", "surface_cells_of_wire_and_partner": [16, 13], "angle_between_their_shortest_lattice_vectors_deg": 13.9, "wire_strain_percent": 0, "partner_principal_strains_percent": [2.7, 2.7], "wire_thickness_A": 12.8, "partner_thickness_A": 10.0, "wire_atoms_in_a_full_layer": 16, "wire_atoms_added_at_the_interface": -3, "wires_outer_layers": [{"atoms": 13, "spacing_from_the_partners_first_layer_A": 1.84}], "pairs_across_the_interface": {"Ir-N": {"shortest_A": 1.97, "within_2.54_A": {"pairs_per_nm2": 12.7, "mean_A": 1.99}}, "Ir-Ta": {"shortest_A": 3.02, "within_3.73_A": {"pairs_per_nm2": 28.3, "mean_A": 3.42}}}, "work_of_separation_J_m2": 2.95, "parted_face": "The faces keep the interface's own arrangement or number of atoms, so they aren't both perfect.", "work_of_adhesion_against_a_perfect_face_J_m2": 2.29, "work_of_parting_one_layer_within_the_wire_J_m2": 4.73, "found_by": "learned potentials' searches over translations and the number of the wire's atoms, with the lowest forms relaxed in r²SCAN. The orientation and termination were chosen, and the interface was kept sharp."}, "in_the_perfect_crystal": [{"form": "in place of Ir", "r²SCAN": {"site_without_the_guest": {"neighbours": "12 Ir at a mean 2.72 Å", "Voronoi_volume_A3": 14.2}, "guest_to_neighbours_A": {"Ir": [2.7, 2.7, 2.7, 2.7, 2.7, 2.7, 2.7, 2.7, 2.7, 2.7, 2.7, 2.7]}, "guest_Voronoi_volume_A3": 14.0, "largest_move_of_the_host_A": 0.03, "guest_Bader_charge_e": 1.37, "guest_Hirshfeld_moment_muB": 0.0}, "PBEsol": {"guest_Hirshfeld_moment_muB": 0.0}, "RPBE": {"guest_Hirshfeld_moment_muB": 0.0}}], "at_the_interface": [{"form": "in place of Ir, 0.9 Å from the plane", "such_places_per_nm2": 0.98, "r²SCAN": {"site_without_the_guest": {"neighbours": "1 N at a mean 1.97 Å and 7 Ir at a mean 2.69 Å", "Voronoi_volume_A3": 15.5}, "guest_to_neighbours_A": {"N": [1.94], "Ir": [2.53, 2.62, 2.63, 2.69, 2.72, 2.75, 2.83]}, "guest_Voronoi_volume_A3": 14.9, "largest_move_of_the_host_A": 0.12, "guest_Bader_charge_e": 1.6, "guest_Hirshfeld_moment_muB": 0.0, "segregation_energy_eV": -0.32}, "PBEsol": {"guest_Hirshfeld_moment_muB": 0.0}, "RPBE": {"guest_Hirshfeld_moment_muB": 0.0}}, {"form": "in place of Ir, 0.9 Å from the plane", "such_places_per_nm2": 0.98, "r²SCAN": {"site_without_the_guest": {"neighbours": "1 N at a mean 1.98 Å and 8 Ir at a mean 2.73 Å", "Voronoi_volume_A3": 14.3}, "guest_to_neighbours_A": {"N": [1.94], "Ir": [2.55, 2.69, 2.71, 2.72, 2.76, 2.77, 2.8, 2.83]}, "guest_Voronoi_volume_A3": 14.0, "largest_move_of_the_host_A": 0.1, "guest_Bader_charge_e": 1.57, "guest_Hirshfeld_moment_muB": 0.0, "segregation_energy_eV": -0.23}}, {"form": "in place of Ir, 0.9 Å from the plane", "such_places_per_nm2": 0.98, "r²SCAN": {"site_without_the_guest": {"neighbours": "1 N at a mean 2.00 Å and 7 Ir at a mean 2.72 Å", "Voronoi_volume_A3": 14.6}, "guest_to_neighbours_A": {"N": [2.0, 2.43], "Ir": [2.61, 2.64, 2.66, 2.7, 2.73, 2.83, 2.85]}, "guest_Voronoi_volume_A3": 14.0, "largest_move_of_the_host_A": 0.13, "guest_Bader_charge_e": 1.61, "guest_Hirshfeld_moment_muB": 0.0, "segregation_energy_eV": -0.2}}, {"form": "in place of Ir, 1.0 Å from the plane", "such_places_per_nm2": 0.98, "r²SCAN": {"site_without_the_guest": {"neighbours": "1 N at a mean 1.98 Å and 9 Ir at a mean 2.71 Å", "Voronoi_volume_A3": 13.3}, "guest_to_neighbours_A": {"N": [1.97], "Ir": [2.6, 2.63, 2.64, 2.69, 2.71, 2.71, 2.73, 2.74, 2.79]}, "guest_Voronoi_volume_A3": 13.1, "largest_move_of_the_host_A": 0.05, "guest_Bader_charge_e": 1.59, "guest_Hirshfeld_moment_muB": 0.0, "segregation_energy_eV": -0.17}}, {"form": "in place of Ir, 1.0 Å from the plane", "such_places_per_nm2": 0.98, "r²SCAN": {"site_without_the_guest": {"neighbours": "1 N at a mean 1.98 Å and 8 Ir at a mean 2.69 Å", "Voronoi_volume_A3": 14.1}, "guest_to_neighbours_A": {"N": [1.96], "Ir": [2.54, 2.6, 2.68, 2.69, 2.7, 2.72, 2.76, 2.76]}, "guest_Voronoi_volume_A3": 13.8, "largest_move_of_the_host_A": 0.08, "guest_Bader_charge_e": 1.59, "guest_Hirshfeld_moment_muB": 0.0, "segregation_energy_eV": -0.13}}, {"form": "in place of Ir, 0.9 Å from the plane", "such_places_per_nm2": 0.98, "r²SCAN": {"site_without_the_guest": {"neighbours": "1 N at a mean 1.99 Å and 7 Ir at a mean 2.71 Å", "Voronoi_volume_A3": 14.8}, "guest_to_neighbours_A": {"N": [1.98], "Ir": [2.57, 2.67, 2.68, 2.69, 2.7, 2.75, 2.82]}, "guest_Voronoi_volume_A3": 14.3, "largest_move_of_the_host_A": 0.1, "guest_Bader_charge_e": 1.59, "guest_Hirshfeld_moment_muB": 0.0, "segregation_energy_eV": -0.12}}], "lowest_form": {"segregation_energy_eV": {"r²SCAN": -0.32, "PBEsol": -0.34, "RPBE": -0.24}, "agreement": "The methods agree on the sign. In r²SCAN, PBEsol and RPBE the interface binds the guest. They span 0.10 eV, or 29% of the largest."}, "cohesion": {"method": "The cell is parted between its two materials by 13 Å of vacuum, with a dipole correction, and relaxed. The change in the work of separation is the guest's energy on the faces less that in its lowest form at the interface (Rice and Wang's measure), so a positive one strengthens it and a negative one embrittles it. This is ideal brittle parting, with no plasticity, and it matters only as far as the guest gathers there. r²SCAN relaxed 5 of the potential's forms on the faces. Some places that would also draw an added Ir atom out of the perfect crystal aren't counted for an added guest. The two materials stay joined at the cell's second interface.", "lab_check": "This sort missed its lab check, of the sign of a guest's effect on adhesion. With the guest in the lowest form that counted on either face, r²SCAN (in some cases r²SCAN+rVV10) had the right sign in 12 of 13 cases where it lowers a measured adhesion, and in 6 of 11 where it raises one (3 of 11 before we found values on oxides' faces unsound, and stopped counting them). With the guest kept on the wire's face those were 9 of 13 and 9 of 11. Most of the measurements are loose, and a bare face can be far more reactive than a real one.", "doubts": ["Some of these results are doubtful; see the notes after them."], "with_the_guest_on_the_face_of_the_wire": {"form": "in place of Ir, 2.1 Å beneath the outermost plane of the face of Ir", "r²SCAN": {"site_without_the_guest": {"neighbours": "12 Ir at a mean 2.70 Å", "Voronoi_volume_A3": 13.9}, "guest_to_neighbours_A": {"Ir": [2.57, 2.6, 2.62, 2.67, 2.69, 2.69, 2.7, 2.72, 2.73, 2.76, 2.76, 2.77]}, "guest_Voronoi_volume_A3": 13.7, "largest_move_of_the_host_A": 0.04, "guest_Bader_charge_e": 1.42, "guest_Hirshfeld_moment_muB": 0.0, "change_in_work_function_eV": -0.06, "segregation_energy_eV": -0.35}, "PBEsol": {"guest_Hirshfeld_moment_muB": 0.0}, "RPBE": {"guest_Hirshfeld_moment_muB": 0.0}, "change_in_work_of_separation_eV_per_guest": {"r²SCAN": -0.03, "PBEsol": 0.0, "RPBE": -0.09}, "at_this_coverage": {"r²SCAN": {"J_m2": 0.0, "percent_of_the_clean_work": -0.2}}, "agreement": "In RPBE it lowers the work of separation of the interface. In r²SCAN and PBEsol the value is within 0.05 eV of zero. They span 0.09 eV, or 100% of the largest."}, "with_the_guest_on_the_face_of_the_other_material": {"form": "added, 0.9 Å beyond the outermost plane of the face of TaN", "r²SCAN": {"guest_to_neighbours_A": {"N": [1.88, 1.88, 1.88]}, "largest_move_of_the_host_A": 0.2, "guest_Bader_charge_e": 1.63, "guest_Hirshfeld_moment_muB": 0.26, "change_in_work_function_eV": -1.04, "segregation_energy_eV": 1.09}, "PBEsol": {"guest_Hirshfeld_moment_muB": 0.0}, "RPBE": {"guest_Hirshfeld_moment_muB": 0.0}, "change_in_work_of_separation_eV_per_guest": {"r²SCAN": 1.41, "PBEsol": 1.37, "RPBE": 1.41}, "at_this_coverage": {"r²SCAN": {"J_m2": 0.22, "percent_of_the_clean_work": 7.5}}, "agreement": "The methods agree on the sign. In r²SCAN, PBEsol and RPBE it raises the work of this parting, which isn't the easiest. They span 0.04 eV, or 3% of the largest."}, "notes_on_the_results": {"doubts": ["So its faces are metastable, and the value of a guest that disturbs them is unsure by up to about 0.5 eV."]}}, "structure": {"about": "The lowest form at the interface, relaxed in r²SCAN, in Å, from the guest outwards. The interface is normal to z.", "cell": [[10.875, 0.0, 0.0], [-5.437, 9.418, 0.0], [-0.442, 0.39, 22.833]], "atoms": "W 0.00 0.00 0.00; N -0.04 -0.80 1.77; Ir -0.14 -1.47 -2.05; Ir 2.62 0.08 -0.07; Ir 1.16 2.36 -0.07; Ir 1.23 0.86 -2.23; Ir -1.49 0.84 -2.11; Ir -1.53 2.28 0.06; Ir 1.44 -2.44 -0.01; N 0.88 2.03 1.89; N -2.07 1.33 1.75; Ta 1.20 0.35 3.04; Ta -1.73 -0.37 2.92; N 2.86 -0.08 1.89; Ir 2.60 -1.49 -2.20; N -2.97 -1.60 1.71; Ir -2.83 -1.44 -2.19; Ta 0.38 -2.53 2.94; Ir -0.17 3.25 -2.19; Ta -0.86 2.53 2.97; N 2.04 -3.06 1.78; N -0.82 -3.80 1.78; Ir -3.99 -1.95 0.00; N -0.04 -0.86 4.45; Ir -0.32 -4.52 0.00; Ir 1.19 -3.83 -2.18; Ir -1.53 -3.78 -2.17; Ir 3.95 0.93 -2.21; Ir 3.88 2.52 -0.06; Ir 1.23 -0.68 -4.42; Ir 4.13 -2.19 0.01; Ir -1.48 -0.67 -4.38; Ir 2.53 3.27 -2.19; Ir -0.14 1.67 -4.40; N -1.27 4.24 1.75; Ta 3.29 -1.84 2.95; Ir -4.16 0.95 -2.19; Ir -2.83 3.25 -2.17; Ta 2.08 3.24 3.03; Ir -4.22 2.66 -0.02; N 0.80 2.04 4.49; N 3.76 2.72 1.90; Ta -2.51 -3.25 2.92; N -2.13 1.31 4.43; Ta -3.77 1.78 2.93; Ta 4.17 1.06 3.01; N 2.90 -0.14 4.47; Ir -0.14 -3.03 -4.42; Ir 2.60 1.70 -4.43; N -5.10 0.55 1.84; Ir -5.47 0.25 -0.08; Ir -2.85 1.69 -4.42; N -2.95 -1.59 4.42; Ta -4.61 -1.14 2.94; N -4.16 3.48 1.78; N 2.07 -3.02 4.43; N 4.95 -2.31 1.82; N -0.85 -3.75 4.43; Ir 3.92 -3.81 -2.18; Ir 2.58 -3.03 -4.40; Ir 5.35 -1.39 -2.18; Ir 3.95 -0.66 -4.42; Ta 1.22 0.35 5.88; Ir -2.85 -3.00 -4.40; Ta -1.70 -0.38 5.85; Ir 1.22 4.05 -4.40; Ir -4.20 -0.65 -4.41; Ir -1.50 4.04 -4.40; N -1.27 4.20 4.44; Ta -2.94 4.69 2.95; Ta 0.39 -2.55 5.83; Ta -0.86 2.52 5.87; N 3.75 2.76 4.48; Ir -0.13 0.11 -6.64; N -5.04 0.58 4.45; Ir -5.58 3.28 -2.19; Ir 5.06 -4.70 0.01; Ta 3.32 -1.83 5.83; Ta 2.07 3.24 5.88; N -4.20 3.48 4.43; N 5.00 -2.33 4.43; Ir 2.57 0.11 -6.62; Ir 1.22 -2.25 -6.64; Ir -1.49 -2.24 -6.61; Ta -2.53 -3.28 5.84; Ir 1.22 2.48 -6.61; Ta -3.79 1.80 5.84; Ir -2.84 0.12 -6.61; Ir -1.49 2.47 -6.64; Ta 4.17 1.07 5.86; Ir -5.56 1.70 -4.41; N -0.04 -0.85 7.26; Ir -4.21 4.05 -4.40; Ta 5.43 -4.02 2.95; Ir 5.29 -3.01 -4.40; Ta -4.62 -1.11 5.83; N 0.82 2.03 7.29; Ta -5.84 3.97 2.96; N -2.12 1.31 7.28; N 2.91 -0.13 7.24; Ir 6.61 -3.75 -2.15; N -2.95 -1.59 7.25; Ir 3.94 -2.24 -6.64; Ta -2.95 4.69 5.82; Ir 3.94 2.48 -6.60; Ir -0.12 -4.61 -6.64; N 2.06 -3.02 7.21; N -0.87 -3.75 7.23; Ir -4.19 2.46 -6.64; N -1.28 4.19 7.24; Ir 2.59 -4.60 -6.64; Ir 5.31 0.12 -6.63; N 3.75 2.77 7.26; N 7.18 -4.55 1.85; N -5.02 0.59 7.24; Ta 1.26 0.37 8.76; Ta 5.42 -4.01 5.84; Ta -1.71 -0.37 8.77; Ir 1.22 0.89 -8.84; Ir -0.14 -1.49 -8.85; Ir -1.48 0.90 -8.84; Ir 7.82 -4.54 -0.01; N -4.21 3.49 7.24; Ta 0.38 -2.51 8.71; N 5.00 -2.32 7.22; Ta -0.87 2.51 8.76; Ir -6.94 4.06 -4.39; Ta -5.88 3.97 5.85; Ir 2.56 -1.48 -8.86; Ir -2.87 -1.43 -8.85; Ir -0.10 3.28 -8.84; Ta 3.33 -1.82 8.68; N 7.09 -4.49 4.46; Ta 2.10 3.22 8.77; Ir 6.65 -2.22 -6.62; Ir 5.30 -4.58 -6.64; Ta -2.55 -3.30 8.73; Ir 3.90 0.89 -8.83; Ta -3.80 1.82 8.75; Ir -1.49 -3.79 -8.82; Ir 2.58 3.27 -8.80; Ir 1.24 -3.85 -8.86; Ta 4.20 1.08 8.72; Ir -2.82 3.23 -8.87; Ir -4.23 0.91 -8.88; N 0.03 -0.81 9.88; Ta -4.61 -1.14 8.71; N 0.86 2.04 9.99; N -2.19 1.36 9.96; N 3.03 -0.17 9.84; Ta -2.98 4.71 8.69; Ir 5.29 -1.43 -8.86; Ir 3.96 -3.81 -8.87; N 2.08 -2.96 9.82; N -2.99 -1.68 9.89; N -0.86 -3.66 9.89; N -1.37 4.24 9.84; Ir -5.56 3.23 -8.80; Ta 5.40 -4.03 8.71; N -5.00 0.50 9.86; N 7.09 -4.49 7.25; Ir -1.50 -0.66 -10.97; N 1.53 4.86 9.89; Ir -0.09 1.66 -11.02; Ir 1.14 -0.78 -11.10; N 4.97 -2.37 9.82; Ta -5.90 4.00 8.72; N -4.24 3.63 9.88; Ir 8.02 -4.57 -6.62; Ir 2.48 1.70 -11.05; Ir -0.12 -3.19 -11.08; Ir -2.73 1.64 -11.15; Ir 3.84 -0.66 -11.02; Ir 6.67 -3.75 -8.84; Ir 2.59 -3.11 -11.03; Ir -2.82 -2.90 -11.11; Ir -1.37 4.02 -11.04; Ir 1.34 4.16 -11.01; Ir -4.30 -0.54 -11.09; Ir -4.13 3.88 -11.04; N -7.00 2.72 9.93; Ir -5.74 1.72 -11.03; Ir 5.32 -2.96 -11.03; Ir -6.92 4.04 -10.89"}, "run_times": ["relaxations with the learned potential PET-MAD, which propose the guest's sites, 3 runs (108 to 184 atoms): 196 to 211 s each on 16 vCPUs (AMD EPYC, Intel Xeon).", "r²SCAN relaxation, 4 runs (108 to 109 atoms): 135 to 548 s each on 8 vCPUs (AMD EPYC).", "r²SCAN single point, with a search for lower electronic states, in the DFT code, 2 runs (108 to 184 atoms): 302 to 2,408 s each on 16 vCPUs (AMD EPYC).", "r²SCAN single point, with a search for lower electronic states, in the DFT code, 10 runs (108 to 185 atoms): 51 to 670 s each on one H100.", "PBEsol stresses of the perfect crystal, for its lattice, in the DFT code (1 atoms): 5 s on 16 vCPUs (AMD EPYC).", "PBEsol single point, with a search for lower electronic states, in the DFT code (108 atoms): 134 s on 16 vCPUs (Intel Xeon).", "PBEsol single point, with a search for lower electronic states, in the DFT code, 3 runs (108 to 184 atoms): 21 to 45 s each on one H200.", "RPBE stresses of the perfect crystal, for its lattice, in the DFT code (1 atoms): 5 s on 16 vCPUs (AMD EPYC).", "RPBE single point, with a search for lower electronic states, in the DFT code (108 atoms): 194 s on 16 vCPUs (AMD EPYC).", "RPBE single point, with a search for lower electronic states, in the DFT code, 3 runs (108 to 184 atoms): 22 to 53 s each on one H200.", "r²SCAN relaxation, 15 runs (184 to 185 atoms): 404 to 2,056 s each on 16 vCPUs (AMD EPYC, Intel Xeon).", "r²SCAN relaxation, 2 runs (184 atoms): 18 to 31 s each on one H100.", "PBEsol single point, with a search for lower electronic states, in the DFT code, 4 runs (184 to 185 atoms): 44 to 66 s each on one H100.", "RPBE single point, with a search for lower electronic states, in the DFT code, 4 runs (184 to 185 atoms): 40 to 75 s each on one H100.", "r²SCAN relaxation (184 atoms): 28 s on one H200.", "r²SCAN single point, with a search for lower electronic states, in the DFT code (184 atoms): 321 s on one H200."]}